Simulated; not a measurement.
{"formula": "V5Rh4Ir", "space_group": "P4/mmm", "property": "relaxed structure and formation energy", "method": {"name": "r²SCAN", "program": "dft", "known_error": "On magnetic metals in our tests, it missed measured formation enthalpies by 0.08 eV per atom and volumes by 2% on average. Its competing phases and elements may have used any of our builds. Put on one zero, their energies agreed within 0.13 meV per atom in nine of ten, but about one magnetic run in fifty ended in another state."}, "notes": ["A learned potential took the relaxation's first steps, and DFT finished it. No distortion of lower symmetry was looked for, except any that an order of spins or orbitals brings, so the crystal may be unstable against one.", "The values with spin–orbit coupling rest on a further run, with no atom moved and the spins started along c. All the others leave it out.", "The hull is built from a list of measured and predicted phases of these elements, in the same method. Most of those were relaxed by a learned potential and then loosely by DFT, which in a few left the potential's cell as it was.", "In our tests the cohesive energies of 22 transition metals missed by 0.4 eV per atom on average, and a compound carries its elements' errors in proportion.", "The states at the Fermi level are averaged over about 0.1 eV.", "A label such as V1 counts that element's sites, in the structure's order.", "The formation energy is relative to bcc V, fcc Rh and fcc Ir.", "Our list of phases has no other structure of this formula, so none was compared."], "caution": "Some of these results are doubtful; see the notes after them.", "structure": {"cell": {"a": 2.734, "c": 18.082}, "sites": [["V", "1a", 0, 0, 0], ["V", "2g", 0, 0, 0.1997], ["V", "2g", 0, 0, 0.3998], ["Rh", "2h", 0.5, 0.5, 0.1006], ["Rh", "2h", 0.5, 0.5, 0.2983], ["Ir", "1d", 0.5, 0.5, 0.5]], "relaxed_in": "r²SCAN", "before_relaxation": {"source": "a calculated one from the Alexandria database", "space_group": "P4/mmm", "cell": {"a": 2.749, "c": 18.221}, "sites": [["V", "1a", 0, 0, 0], ["V", "2g", 0, 0, 0.1996], ["V", "2g", 0, 0, 0.3998], ["Rh", "2h", 0.5, 0.5, 0.0999], ["Rh", "2h", 0.5, 0.5, 0.2991], ["Ir", "1d", 0.5, 0.5, 0.5]]}}, "values": {"formation_energy_eV_per_atom": -0.432, "energy_above_hull_meV_per_atom": 51, "cohesive_energy_eV_per_atom": 5.66, "band_gap_eV": 0.0, "states_at_fermi_level_per_eV_per_atom": 0.96, "unenhanced_sommerfeld_coefficient_mJ_per_K2_per_mol_of_atoms": 2.27, "density_g_per_cm3": 10.55, "volume_Å3_per_atom": 13.51, "magnetic_order": "antiferromagnetic", "kind_of_order_is_decided_in_this_method": false, "net_moment_μB_per_formula_unit": 0.0, "formation_energy_with_spin_orbit_eV_per_atom": -0.431, "band_gap_with_spin_orbit_eV": 0.0, "states_at_fermi_level_with_spin_orbit_per_eV_per_atom": 0.97, "dimensions_of_bonding": 3, "is_polar": false, "nearest_neighbours_Å": {"V–Rh": 2.63, "V–Ir": 2.65}, "neighbours": {"V1": "8 Rh at 2.65 Å and 4 V at 2.73 Å [cuboctahedron]", "V2": "8 Rh (4 at 2.63 and 4 at 2.64 Å) and 4 V at 2.73 Å [cuboctahedron]", "V3": "4 Ir at 2.65 Å, 4 Rh at 2.67 Å and 4 V at 2.73 Å [cuboctahedron]", "Rh1": "8 V (4 at 2.64 and 4 at 2.65 Å) and 4 Rh at 2.73 Å [cuboctahedron]", "Rh2": "8 V (4 at 2.63 and 4 at 2.67 Å) and 4 Rh at 2.73 Å [cuboctahedron]", "Ir": "8 V at 2.65 Å and 4 Ir at 2.73 Å [cuboctahedron]"}, "shortest_distances_of_other_pairs_Å": {"Rh–Ir": 3.65}, "lowest_mixture_of_other_formulas": [{"formula": "V3Ir", "space_group": "Pm-3n", "share_of_atoms": 0.4, "formation_energy_eV_per_atom": -0.563, "structure_is_from": "the Materials Project"}, {"formula": "VRh3", "space_group": "P6_3/mmc", "share_of_atoms": 0.4, "formation_energy_eV_per_atom": -0.424, "structure_is_from": "the Materials Project"}, {"formula": "VRh", "space_group": "Cmmm", "share_of_atoms": 0.2, "formation_energy_eV_per_atom": -0.442, "structure_is_from": "the Materials Project"}], "energy_above_that_mixture_meV_per_atom": 51}, "notes_on_the_results": {"notes": ["The VRh₃ in the mixture lies 9 meV per atom below a measured form, which is in space group Pm-3m (COD 1523066).", "The magnetic order is undecided, since the lowest states are too close to rank with confidence. DFT often gives a metal weak moments that the real one lacks, so this one's may not be real."]}, "run_times": {"relaxation_and_ground_state": ["The learned potential PET-OMat, first guess at the structure, which DFT may not use (10 atoms): 9 s on 4 vCPUs (AMD EPYC).", "r²SCAN single point, 16 runs (10 atoms): from 13 s (72 k-points, spin-polarised) to 2.4 min (392 k-points, spin-polarised, light settings) on 4 vCPUs (AMD EPYC), summing to 16 min.", "r²SCAN single point, 26 runs (spin-polarised): from 14 s (10 atoms, 676 k-points) to 50 s (20 atoms, 338 k-points) on 16 vCPUs (AMD EPYC), summing to 13 min.", "r²SCAN relaxation, 15 runs (spin-polarised): from 16 s (10 atoms, 288 k-points, 5 steps) to 77 s (20 atoms, 126 k-points, 6 steps) on 16 vCPUs (AMD EPYC), summing to 8.9 min.", "r²SCAN relaxation (10 atoms, 288 k-points, 5 steps): 27 s on 4 vCPUs (AMD EPYC).", "r²SCAN single point (20 atoms, 196 k-points, spin-polarised, light settings): 1.9 min on 16 vCPUs (AMD EPYC).", "r²SCAN single point with band energies (10 atoms, 676 k-points, bands at 198 k-points, spin-polarised): 48 s on 16 vCPUs (AMD EPYC).", "r²SCAN single point with density of states (10 atoms, 162 k-points, 1,296-point k-mesh for the density of states, spin-polarised): 25 s on 16 vCPUs (AMD EPYC).", "r²SCAN+SOC single point with density of states (10 atoms, 162 k-points, 1,296-point k-mesh for the density of states): 51 s on 16 vCPUs (AMD EPYC).", "Together these used 8.0 vCPU-hours."]}}